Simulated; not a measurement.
{"formula": "BiInSeS2", "space_group": "P2_1/m", "property": "effective masses", "method": {"name": "r²SCAN+rVV10 without spin–orbit coupling or phonons, as the bare bands' conductivity masses, averaged over each edge's carriers at 300 K", "program": "The DFT code and BoltzTraP2 26.3.1", "known_error": "In our tests against HSE06 with spin–orbit coupling, r²SCAN's mean masses were 8% off for the electrons of 12 semiconductors and 13% off for the holes of nine, which were mostly too light."}, "notes": ["The layers lie in the bc plane.", "A carrier's mass is the harmonic mean over directions.", "The distance to the next band is the least at one k-point, among the states within 0.1 eV of the edge.", "Spin–orbit coupling on its heavy atoms can change the masses markedly.", "Coordinates of k are in the reciprocal axes of the conventional cell.", "The remaining notes are on the crystal's structure and ground state.", "With spin–orbit coupling a gap in r²SCAN+rVV10 is usually too narrow, so it needn't be nearer the real one than the gap without."], "caution": "The crystal's structure or ground state is in some doubt; see the notes after the results.", "values": {"electron_mass_mₑ": 0.32, "electron_masses_by_direction_mₑ": {"at 12° from [101]": 0.17, "along b": 0.55, "along [10−1]": 0.6}, "electron_mass_within_layers_mₑ": 0.38, "electron_density_of_states_mass_mₑ": 0.59, "effective_density_of_conduction_states_at_300_K_per_cm3": 1.1e+19, "conduction_bottom_at": "near k = (0.25, 0, −0.07)", "distance_to_the_next_conduction_band_eV": 0.47, "hole_mass_mₑ": 0.94, "hole_masses_by_direction_mₑ": {"at 7° from [101]": 0.76, "along b": 0.91, "at 5° from [10−1]": 1.3}, "hole_mass_within_layers_mₑ": 0.92, "hole_density_of_states_mass_mₑ": 2.5, "effective_density_of_valence_states_at_300_K_per_cm3": 9.7e+19, "valence_top_at": "near k = (0, 0.4, 0)", "distance_to_the_next_valence_band_eV": 0.0}, "structure": {"cell": {"a": 6.403, "b": 5.333, "c": 7.867, "beta": 83.37}, "sites": [["Bi", "2e", 0.2504, 0.25, 0.0869], ["In", "2e", 0.1221, 0.25, 0.6382], ["Se", "2e", 0.4806, 0.25, 0.7508], ["S", "2e", 0.8935, 0.25, 0.933], ["S", "2e", 0.9365, 0.25, 0.3801]], "relaxed_in": "r²SCAN+rVV10", "starting_structure": "a calculated one from the Alexandria database"}, "ground_state": {"method": "r²SCAN+rVV10", "program": "dft", "energy_above_hull_meV_per_atom": 110, "magnetic_order": "none"}, "notes_on_the_results": {"notes": ["The remaining notes are on the crystal's structure and ground state.", "Spin–orbit coupling narrows the gap in r²SCAN+rVV10 little, if at all. In our tests on such compounds of Pb, Bi or Po, that gap was typically 20 to 30% narrower than HSE06's, which may itself be too wide."]}, "run_times": {"this_property": ["r²SCAN+rVV10 single point with band energies, 6 runs (10 atoms, 36 k-points): from 7 s (bands at 63 k-points) to 16 s (bands at 320 k-points) on 16 vCPUs (AMD EPYC), summing to 68 s.", "r²SCAN+rVV10 single point with band energies (10 atoms, 36 k-points, bands at 2 k-points): 8 s on 4 vCPUs (AMD EPYC).", "BoltzTraP2, band interpolation and Boltzmann transport (10 atoms, 5 bands, 690 irreducible k-points): 26 s on 4 vCPUs (Intel Xeon).", "Together these used 20 vCPU-minutes."]}}